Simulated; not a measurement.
{"formula": "CrRuRh2", "space_group": "I4/mmm", "property": "electric field gradients and quadrupole couplings", "method": {"name": "r²SCAN", "program": "dft", "known_error": "In our tests on 74 crystals, none a known magnet or with a U, 83 quadrupole couplings lay typically 10% from the measured ones, but small ones can be far off, and in four salts with nearly degenerate d orbitals Fe's Mössbauer splittings were mostly 1.6 to 3 times too large."}, "notes": ["The gradients are for atoms at rest. Vzz is the tensor's principal value of largest size. A coupling is the size of eQVzz/h, for the isotope's tabulated quadrupole moment Q (Stone, IAEA, INDC(NDS)-0833, 2021).", "The gradients are those of the magnetic state, whose order, uneven filling of the orbitals or slight distortion can give a site a gradient or an asymmetry that the structure's symmetry forbids. Where it makes a site's atoms differ, the largest is given. An NQR line leaves out the hyperfine field of that order, which would split it.", "The remaining notes are on the crystal's structure and ground state.", "r²SCAN puts the magnetic metals Cr, Fe and Co too low in energy beside many of their compounds, so one that has been made can seem unstable, most of all where that element is among its competing phases.", "r²SCAN can give a metal moments that are too large, or that the real one lacks, and can choose the wrong order."], "caution": "Some of these results are doubtful; see the notes after them.", "structure": {"cell": {"a": 3.782, "c": 7.594}, "sites": [["Cr", "2a", 0, 0, 0], ["Ru", "2b", 0, 0, 0.5], ["Rh", "4d", 0, 0.5, 0.25]], "relaxed_in": "r²SCAN", "starting_structure": "a calculated one from the Alexandria database"}, "values": {"sites": {"Cr": {"Vzz_1e21_V_per_m2": -0.14, "asymmetry": 0.0, "Vzz_axis": "along c", "isotope": "53Cr", "quadrupole_coupling_size_MHz": 0.496, "highest_NQR_line_MHz": 0.248}, "Ru": {"Vzz_1e21_V_per_m2": -0.44, "asymmetry": 0.0, "isotope": "101Ru", "quadrupole_coupling_size_MHz": 4.92, "highest_NQR_line_MHz": 1.48}, "Rh": {"Vzz_1e21_V_per_m2": 1.51, "asymmetry": 0.0}}}, "ground_state": {"method": "r²SCAN", "program": "dft", "energy_above_hull_meV_per_atom": 43, "magnetic_order": "antiferromagnetic"}, "notes_on_the_results": {"notes": ["By Löwdin's projections, Cr's d orbitals hold 4.93 electrons, and dxy + dx²−y² − (dxz + dyz)/2 − dz² is −0.03, with z along the axis of Vzz. These counts move charge from anions to cations, so they compare only between sites with like neighbours, and to about 0.03 electron. A positive imbalance makes Vzz more positive, but uneven p orbitals, which aren't counted, often outweigh it.", "At Ru and Rh, a coarser mesh of k-points may change the gradient by up to a quarter, or by 0.04 × 10²¹ V/m² where it is small.", "The remaining notes are on the crystal's structure and ground state.", "The ground state leaves out spin–orbit coupling, which is strong on Ru, and can change or remove the moments, and with them the order and any gap."]}, "run_times": {"this_property": ["r²SCAN single point with electric field gradients, 2 runs (8 atoms, spin-polarised): 28 s (1,690 k-points) and 39 s (3,584 k-points) on 16 vCPUs (Intel Xeon).", "r²SCAN single point (8 atoms, 810 k-points, spin-polarised): 66 s on 4 vCPUs (Intel Xeon).", "Together these used 22 vCPU-minutes."]}}